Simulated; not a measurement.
{"formula": "SrS", "space_group": "Fm-3m", "property": "the optical frequencies, with the atoms that move in each", "method": {"name": "lattice dynamics at Γ, starting from the crystal as relaxed in vdW-DF2", "program": "VASP 6.6.1", "run_in": "vdW-DF2", "as_run": ["VASP calculated the vibrations at Γ from displacements in vdW-DF2, for the relaxed crystal."], "in_general": "The harmonic frequencies at the zone centre of the primitive cell are calculated in the ground state's own method and magnetic order, for a metal or an insulator. They leave out the longitudinal shift, anharmonicity and the rest of the zone, so they can't show that a crystal is stable. Against 15 or more crystals' measurements, r²SCAN's and HSE06's highest frequency was typically 2 or 3% off, more if soft. Our DFT code gives the force constants, or VASP the forces on displaced atoms, from which our own scripts take them. The scripts impose the crystal's symmetry and the acoustic sum rule, and find the modes."}, "notes": ["VASP calculated the vibrations at Γ from displacements in vdW-DF2, for the relaxed crystal."], "structure": {"cell": {"a": 6.144}, "sites": [["Sr", "4a", 0, 0, 0], ["S", "4b", 0.5, 0.5, 0.5]], "relaxed_in": "vdW-DF2", "starting_structure": "a measured one from the Crystallography Open Database"}, "values": {"lowest_optical_vibration_at_Γ_in_cm⁻¹": 173, "highest_vibration_at_Γ_without_the_longitudinal_shift_in_cm⁻¹": 173}, "notes_on_the_results": {"notes": ["Optical vibrations at Γ in cm⁻¹: 173 (×3). Its kinetic energy is 73% S and 27% Sr. In a polar crystal these are the transverse frequencies.", "Each element's frequency in cm⁻¹, if one of its atoms moved in every primitive cell, all in step, with the other atoms held, as a root mean square over sites and directions: Sr 89 and S 148. The root mean square of all the frequencies at Γ, with the three acoustic ones as zero, is 122 cm⁻¹."]}, "run_times": {"this_calculation": ["VASP, vdW-DF2 forces in one displaced cell for Γ phonons, 2 runs (2 atoms, 6×6×6 k-mesh): 23 to 34 s each on 16 vCPUs (AMD EPYC)."]}}